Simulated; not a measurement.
{"step": "C–O + H₂ → C–H + H–O", "site": "one of the stack's own C–O bonds", "place": "0.4 Å into the amorphous SiO₂ from interface 1, 4H-SiC(1-100) under SiO₂", "stack": "SiO₂ on 4H-SiC(1-100)", "series": ["the reactions of one bond (at C155–O200, one of the stack's own C–O bonds) in a stack of SiO₂ on 4H-SiC(1-100), by the reagent"], "model": "The clean cell has 265 atoms and is 12.3 × 10.1 Å in the plane. It repeats 13 Å of 4H-SiC and 12 Å of amorphous SiO₂, with no vacuum. In the plane the 4H-SiC has r²SCAN's lattice constant (a = 3.078 Å). The film is one small, fully bonded network of about 2.2 g/cm³, which stands in for the glass. Interface 1 has seven Si–O, four C–Si and three C–O bonds to the film. Interface 2 has seven Si–O, five C–Si and two C–O bonds to the film. The cell is one of 48 networks that were annealed by switching bonds under a model of springs, with four H atoms on chosen sorts of site. The learned potential PET-MAD relaxed the lowest, and r²SCAN chose among eight for a low energy, a clean gap, a small field in the channel and a usual density. The cell was aged until 47 anneals and pushes with PET-MAD proposed nothing that r²SCAN put 0.01 eV lower. r²SCAN then relaxed its atoms and its period. A real interface has many local structures, and this is only one.", "method": "Plane-wave PAW DFT in our DFT code, with waves that fade out about a cutoff of 510 eV and end at 561, the one k-point (¼, ¼, ¼) and 0.01 eV of Gaussian smearing. A model of springs sketched routes for this step, with its possible partners and the sides from which they meet. A learned potential followed those, and proposed 2 routes. The meta-GGA r²SCAN took a single point at each one's top, and relaxed the ends of each, with all atoms free in a fixed lattice. It ran a climbing-image nudged elastic band of five inner images on 1 of them. The screened hybrid HSE06 then relaxed that route's ends and band again. The values in the double range-separated hybrid HISS are single points on HSE06's structures. The values in r²SCAN+rVV10 and the GGA RPBE are single points on r²SCAN's structures. The periodic images of each stage's fitted dipole are removed by this study's own model of layered dielectrics. Every functional's start, top and end were solved with a search for lower electronic states. This is one step at one site of one model, and another mechanism can be lower. The energies have no vibrations, tunnelling or temperature.", "known_errors": "Against 10 measured activation energies of H₂'s reaction with dangling bonds and of the H's loss, with zero-point terms, HSE06 was 0.35 eV off on average (16% of their size). That missed our marks, but beat predicting no change between like cases. The others' mean misses were: HISS 0.36 eV (17%), r²SCAN 0.39 eV (18%). At the Si and Ge of a channel, its barriers counted from H₂ in the gas were on average 0.33 eV too low (21%), and its energies to free an H atom 0.48 eV too high (18%). Some of the measured barriers count from H₂ dissolved in the oxide, which could move that first error by 0.1 eV (6%) either way. Those are all in Si, SiGe, SiC or SiO₂, and no other material's, passivant's or step's energy was checked. In 162 cases drawn at random, a wider search from another seed found a top over 0.1 eV lower in r²SCAN for 11, by up to 1.05 eV (65% of its barrier). In 124 cases, VASP's r²SCAN barrier on the same structures differed by 0.01 eV on average (0.9%).", "notes": ["In HSE06 and r²SCAN an atom over 5 Å away moves by over 0.4 Å between the ends, so the energies may include a change in the stack itself."], "conventions": "The reaction energy is the end's less the start's. Each is this route's own local minimum, with the reactants or the products side by side, and their lowest form can lie well under it. Atoms keep their numbers in the clean stack, but for added ones and the site's own H, which follow those, and z runs across the layers. Each near atom is given in one periodic image, so a bond may cross the cell's edge. An IAO charge is an atom's charge in our DFT code's intrinsic atomic orbitals.", "bonds_in_HSE06": {"broken": ["C155–O200", "H266–H267"], "formed": ["C155–H266", "O200–H267"]}, "barrier_eV": {"HSE06": 2.54, "HISS": 2.75, "r²SCAN": 2.39, "r²SCAN+rVV10": 2.39, "RPBE": 2.3}, "reverse_barrier_eV": {"HSE06": 4.16, "HISS": 4.41, "r²SCAN": 3.98, "r²SCAN+rVV10": 3.94, "RPBE": 3.86}, "reaction_energy_eV": {"HSE06": -1.61, "HISS": -1.67, "r²SCAN": -1.58, "r²SCAN+rVV10": -1.56, "RPBE": -1.56}, "eV over the neutral site alone and H₂ in the gas": {"start": {"HSE06": 0.41, "HISS": 0.34, "r²SCAN": 0.31, "r²SCAN+rVV10": 0.19, "RPBE": 0.71}, "top": {"HSE06": 2.95, "HISS": 3.09, "r²SCAN": 2.7, "r²SCAN+rVV10": 2.58, "RPBE": 3.01}, "end": {"HSE06": -1.21, "HISS": -1.32, "r²SCAN": -1.28, "r²SCAN+rVV10": -1.36, "RPBE": -0.85}}, "agreement_of_the_functionals": {"spread_of_the_barrier": "0.45 eV, or 18% of HSE06's barrier", "all_give_the_reaction_energy_one_sign": true}, "paths": {"HSE06": {"distance_along_it_angstrom": [0.0, 1.39, 2.6, 3.65, 5.01, 6.26, 7.49], "uncorrected_energy_eV": [0.0, 0.11, 0.83, 2.55, -1.11, -1.43, -1.61], "lengths_angstrom": {"C155–O200": [1.45, 1.46, 1.47, 2.03, 2.61, 2.64, 2.69], "C155–H266": [2.88, 2.9, 2.35, 2.03, 1.08, 1.09, 1.09], "O200–H267": [1.99, 1.87, 1.5, 0.97, 0.96, 0.96, 0.97], "H266–H267": [0.74, 0.74, 0.78, 1.6, 1.64, 2.27, 2.36]}}, "r²SCAN": {"distance_along_it_angstrom": [0.0, 1.47, 2.65, 3.76, 5.2, 6.37, 7.62], "uncorrected_energy_eV": [0.0, 0.13, 1.05, 2.4, -1.13, -1.39, -1.58], "lengths_angstrom": {"C155–O200": [1.47, 1.48, 1.49, 2.09, 2.63, 2.65, 2.7], "C155–H266": [2.89, 2.86, 2.39, 2.09, 1.08, 1.09, 1.09], "O200–H267": [1.99, 1.87, 1.42, 0.98, 0.96, 0.96, 0.97], "H266–H267": [0.74, 0.74, 0.86, 1.64, 1.66, 2.25, 2.37]}}}, "hydrogen's_vibrations_in_r²SCAN": {"moving_atoms_with_all_others_held": ["H266", "H267"], "harmonic_modes_per_cm": {"start": [336, 402, 426, 561, 672, 4426], "top": [564, 685, 789, 915, 1384, 3373], "end": [577, 910, 944, 986, 2931, 3480], "H₂ in the gas": [4437]}, "note": "The top's unstable mode needs atoms that are held here, so it isn't among these, and the top's zero-point term keeps a mode too many.", "zero_point_energy_to_add_eV": {"barrier": {"H": 0.055, "D": 0.039}, "top_over_H₂_in_the_gas": {"H": 0.2, "D": 0.14}, "reverse_barrier": {"H": -0.131, "D": -0.093}, "reaction_energy": {"H": 0.186, "D": 0.132}}}, "rates": {"about": "Estimates as (kT/h) exp(−barrier/kT), with any zero-point term above, and with no entropy or tunnelling. They are for atoms that already lie as at that end, so the supply of a reactant isn't in them. A barrier under 0.15 eV has none, nor has a path with no top between its ends, or an end that is held or that lies over a dip. The isotope ratio is from the harmonic partition functions of the modes above. An error of 0.1 eV is a factor of 18 at 125 °C, and of 6 at 400 °C.", "forward at 125 °C": {"log10_per_second": {"HSE06": -19.9, "HISS": -22.6, "r²SCAN": -18.0, "r²SCAN+rVV10": -18.0, "RPBE": -16.9}, "spread_in_decades": 5.7, "rate_over_that_with_D_for_every_moving_H": 0.9}, "forward at 400 °C": {"log10_per_second": {"HSE06": -6.3, "HISS": -7.9, "r²SCAN": -5.2, "r²SCAN+rVV10": -5.2, "RPBE": -4.5}, "spread_in_decades": 3.4, "rate_over_that_with_D_for_every_moving_H": 1.1}, "reverse at 125 °C": {"log10_per_second": {"HSE06": -38.1, "HISS": -41.2, "r²SCAN": -35.8, "r²SCAN+rVV10": -35.3, "RPBE": -34.3}, "spread_in_decades": 6.9, "rate_over_that_with_D_for_every_moving_H": 2.8}, "reverse at 400 °C": {"log10_per_second": {"HSE06": -17.0, "HISS": -18.9, "r²SCAN": -15.7, "r²SCAN+rVV10": -15.4, "RPBE": -14.8}, "spread_in_decades": 4.1, "rate_over_that_with_D_for_every_moving_H": 1.7}}, "electrons_in_HSE06": {"gap of 4H-SiC, eV": 3.13, "start": {"iao_charges": {"H266": -0.04, "H267": 0.04, "C155": -0.59, "O200": -0.65}}, "top": {"iao_charges": {"H266": -0.24, "H267": 0.39, "C155": -0.63, "O200": -0.72}, "localised orbitals over the valence edge of 4H-SiC": [{"eV": 0.34, "spin": "both", "filling": 1.0, "largest_shares": {"H266": 0.29, "C123": 0.13, "C155": 0.12, "Si137": 0.05}}, {"eV": 2.7, "spin": "both", "filling": 0.0, "largest_shares": {"C155": 0.44, "O200": 0.11, "H266": 0.1}}]}, "end": {"iao_charges": {"H266": 0.24, "H267": 0.39, "C155": -1.05, "O200": -0.84}}}, "ends_in_HSE06": {"start": [{"atom": "H266", "bonds_angstrom": {"H267": 0.741}}, {"atom": "H267", "bonds_angstrom": {"H266": 0.741}}, {"atom": "C155", "bonds_angstrom": {"O200": 1.455, "Si141": 1.873, "Si153": 1.908, "Si137": 1.92}, "bond_angles_degrees": [94.5, 108.2, 109.4, 110.5, 112.4, 120.9]}, {"atom": "O200", "bonds_angstrom": {"C155": 1.455, "Si180": 1.665}, "bond_angles_degrees": [121.4]}], "end": [{"atom": "H266", "bonds_angstrom": {"C155": 1.091}}, {"atom": "H267", "bonds_angstrom": {"O200": 0.967}}, {"atom": "C155", "bonds_angstrom": {"H266": 1.091, "Si137": 1.84, "Si141": 1.862, "Si153": 1.869}, "bond_angles_degrees": [105.2, 105.3, 106.5, 110.7, 112.3, 116.1]}, {"atom": "O200", "bonds_angstrom": {"H267": 0.967, "Si180": 1.632}, "bond_angles_degrees": [120.4]}]}, "near_atoms_in_HSE06_angstrom": {"start": {"H267": [-1.08, -1.0, 0.44], "O200": [0.47, -0.41, -0.65], "H266": [-1.81, -1.14, 0.39], "O249": [-0.14, 2.28, -0.35], "C155": [-0.07, -0.92, -1.9], "Si180": [2.1, -0.18, -0.44], "O230": [2.31, 1.45, -0.23], "Si169": [1.28, 2.37, -1.1], "O212": [1.21, 0.84, 2.56], "Si137": [-1.71, -0.22, -2.62], "Si141": [1.34, -0.27, -2.94], "O211": [2.51, -0.87, 0.93], "O237": [-0.83, -0.57, 3.17], "O257": [0.05, -3.34, -0.33], "Si153": [-0.13, -2.82, -1.85], "C156": [2.83, -0.88, -1.97], "O233": [-3.1, 0.15, 2.0], "Si186": [2.48, -0.13, 2.37], "H161": [-3.37, -0.47, -0.83], "O250": [0.59, -2.92, 2.2], "Si165": [-2.39, -0.93, 2.98], "C160": [-3.28, -0.88, -1.85], "O220": [-2.65, -2.35, 2.35], "Si172": [0.05, -4.03, 1.13], "O217": [2.5, -1.4, 3.37], "O251": [-3.22, -3.19, -0.16], "C140": [-1.72, -3.42, -2.65], "Si194": [1.9, -2.89, 3.17], "Si166": [-2.87, -3.61, 1.37], "C123": [-1.71, -0.87, -4.43], "C124": [1.35, -0.92, -4.64]}, "top, those over 0.1 Å from the start": {"H267": [0.0, 0.0, 0.0], "O200": [0.71, -0.61, -0.28], "H266": [-1.39, 0.02, -0.81], "C155": [-0.17, -1.01, -2.07], "Si180": [2.32, -0.16, -0.34], "O212": [1.32, 0.8, 2.51], "Si137": [-1.77, -0.19, -2.45], "O211": [2.96, -0.75, 1.0], "O233": [-2.97, 0.2, 1.96], "Si186": [2.67, -0.09, 2.45], "H161": [-3.5, -0.57, -0.8], "Si165": [-2.3, -0.91, 2.93], "O220": [-2.5, -2.29, 2.2]}, "end, those over 0.1 Å from the start": {"H267": [0.86, -1.45, 0.94], "O200": [0.94, -0.66, 0.39], "H266": [-0.26, -0.61, -0.96], "O249": [-0.17, 2.14, -0.39], "C155": [-0.27, -0.96, -2.0], "Si180": [2.39, -0.19, -0.18], "O212": [1.51, 0.87, 2.64], "Si137": [-1.81, -0.26, -2.72], "Si141": [1.26, -0.29, -2.8], "O211": [3.35, -0.55, 1.06], "O237": [-0.61, -0.54, 3.14], "C156": [2.79, -0.88, -1.86], "O233": [-2.86, 0.19, 1.97], "Si186": [2.87, -0.02, 2.52], "O250": [0.77, -2.87, 2.06], "Si165": [-2.17, -0.91, 2.92], "O220": [-2.37, -2.29, 2.18], "Si172": [0.15, -4.05, 1.09], "O217": [2.67, -1.4, 3.36], "Si194": [2.02, -2.86, 3.14], "Si166": [-2.74, -3.61, 1.35], "C123": [-1.8, -0.89, -4.51], "C124": [1.3, -0.93, -4.55]}}, "run_times": ["r²SCAN relaxation in our DFT code (265 atoms): 40 s on 16 vCPUs (AMD EPYC).", "r²SCAN single point with a search for lower states in our DFT code, 4 runs (265 to 267 atoms): 86 to 219 s each on 16 vCPUs (AMD EPYC, Intel Xeon).", "sketches of the reaction's routes from a model of springs: 5 s on 2 vCPUs (AMD EPYC).", "searches for saddles and their ends with a learned potential, and not DFT (267 atoms): 20 s on one shared H100.", "r²SCAN single point in our DFT code, 2 runs (267 atoms): 49 to 50 s each on 16 vCPUs (AMD EPYC, Intel Xeon).", "r²SCAN relaxation of a reaction's end in our DFT code, 4 runs (267 atoms): 71 to 209 s each on 16 vCPUs (AMD EPYC, Intel Xeon).", "r²SCAN elastic band in our DFT code (267 atoms): 1,222 s on 16 vCPUs (AMD EPYC).", "HSE06 relaxation in our DFT code (265 atoms): 244 s on 16 vCPUs (AMD EPYC).", "HSE06 single point with a search for lower states in our DFT code (265 atoms): 29 s on one H200.", "HSE06 relaxation of a reaction's end in our DFT code, 2 runs (267 atoms): 236 to 362 s each on 16 vCPUs (Intel Xeon).", "HSE06 elastic band in our DFT code (267 atoms): 2,924 s on 32 vCPUs (Intel Xeon).", "HSE06 single point with a search for lower states in our DFT code, 3 runs (267 atoms): 406 to 934 s each on 32 vCPUs (AMD EPYC, Intel Xeon).", "HISS single point with a search for lower states in our DFT code, 3 runs (267 atoms): 419 to 1,142 s each on 32 vCPUs (AMD EPYC, Intel Xeon).", "HISS single point with a search for lower states in our DFT code (265 atoms): 60 s on one H100.", "RPBE single point with a search for lower states in our DFT code, 4 runs (265 to 267 atoms): 82 to 102 s each on 16 vCPUs (AMD EPYC, Intel Xeon).", "r²SCAN+rVV10 single point with a search for lower states in our DFT code, 4 runs (265 to 267 atoms): 109 to 310 s each on 16 vCPUs (AMD EPYC, Intel Xeon).", "r²SCAN displacements of hydrogen in our DFT code, 3 runs (267 atoms): 225 to 916 s each on 16 vCPUs (AMD EPYC, Intel Xeon)."]}